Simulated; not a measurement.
{"fragment": "CHCCH", "formula": "C3H2", "face": "IrSi(011)", "about": "Part of a network of reactions for the thermal atomic layer deposition of IrSi on itself. The slab was cut from the crystal at rev-vdW-DF2's lattice (a = 5.556, b = 3.295, c = 6.265 Å), and is 7.4 Å thick, with its lowest 50% of atoms held and Si outermost. In rev-vdW-DF2 it had the lowest surface energy, by only 1 to 3%, of 38 endings of 9 low-index faces that aren't polar, each in its smallest cell, at chemical potentials midway between those of the film's equilibria with its two neighbouring solids. In rev-vdW-DF2's tests of this slab with Cl, CO and an adatom, a finer k-mesh than the energies' moved an energy of adsorption by up to 0.03 eV (1.6%), and more held layers by 0.07 eV (4.1%), where the percentages are of those energies' mean size.", "method": "Plane-wave PAW DFT. rev-vdW-DF2 made the structures and vibrations, from starts that learned potentials proposed, and r²SCAN+rVV10, optB88-vdW and RPBE are single points on those structures. optB88-vdW is close kin to rev-vdW-DF2, so their agreement shows little, and RPBE has no dispersion, so it binds large fragments too weakly. A star marks what is adsorbed. Each fragment is alone in its cell on a clean face, where a film that grows is crowded and rough. Energies are electronic, with no zero-point energy unless they say so. The slab is Ir48Si48, with its lowest 48 atoms held, in a cell of 1.57 nm² by 22.5 Å, with a dipole correction. Its k-mesh is 2×2 shifted for structures and 2×2 shifted for energies, which are extrapolated from a Gaussian smearing of 0.2 eV. Each energy had a search for lower electronic states. rev-vdW-DF2's also tested for a magnet, and the other methods have spin only where it found one. Free molecules and solids were relaxed in rev-vdW-DF2 too, in cells and meshes of their own, and each method has one cutoff for them and the slab. Atoms count as bonded within 1.22 times the sum of their covalent radii plus 0.1 Å, and hollows of different stacking aren't told apart. Wavenumbers are with the slab held still, so by the reduced mass the stretch of a bond to one of its atoms is too low, by up to about half where that atom is much the lighter.", "search": "The learned potential PET-MAD relaxed 112 starts, which were made by docking it at random sites. It then tried 64 changes to the lowest. Another learned potential relaxed 144 more starts. DFT relaxed 5 of the proposed structures.", "known_errors": ["Against 9 binding energies of H, O and small molecules on Ru, Rh and Ir, derived from measurements, the mean absolute error was 0.33 eV (29% of the mean size) in rev-vdW-DF2, 0.49 (43%) in r²SCAN+rVV10, 0.33 (29%) in optB88-vdW and 0.29 (25%) in RPBE. In rev-vdW-DF2, all of them were too strong. RPBE's error is mostly that of NH₃ and two alkanes, which it binds too weakly or not at all. In rev-vdW-DF2, 7 differences between them of over 0.2 eV (0.61 on average) were 25% off, and 100% had the right sign. So rev-vdW-DF2 missed our pass mark (0.2 eV and 25%, with differences under 50% off and 85% right in sign). Trends between faces are barely tested. No measured case had a halogen, a precursor or a large ligand, or was on Mo or a compound.", "A random 75 early fragments were searched again, about three times as hard and from another seed. In rev-vdW-DF2 that found a state over 0.1 eV lower (3% of a mean formation energy) in 6 of them, by at most 0.8 eV. The larger ones among them had had about 50 to 65 starts on PET-MAD, where later ones have 112."], "formation_energy_eV": {"reaction": "3 CH4(g) → CHCCH* + 5 H2(g)", "rev-vdW-DF2": 4.09, "r²SCAN+rVV10": 4.43, "optB88-vdW": 4.26, "RPBE": 5.11, "range": "1.02 eV, 23% of their mean size (0.34 eV without RPBE)", "signs": "agree"}, "in_rev-vdW-DF2": {"bonded": "C to 1 Ir and 1 Si (×2); C to 2 Ir", "bonds_to_the_slab_Å": {"C1–Si(s)": [1.94], "C1–Ir(s)": [2.19], "C3–Ir(s)": [2.1, 2.4], "C4–Si(s)": [1.91], "C4–Ir(s)": [2.32]}, "own_bonds_Å": {"C1–H2": 1.1, "C1–C3": 1.48, "C3–C4": 1.41, "C4–H5": 1.1}, "bader_charge_e": -1.48, "bader_charges_e": {"C1": -0.69, "H2": 0.06, "C3": -0.21, "C4": -0.69, "H5": 0.06}, "work_function_eV": {"clean": 4.95, "with_it": 4.75}, "d_band_centre_of_the_bonded_atoms_when_clean_eV": -2.12, "largest_move_of_a_slab_atom_Å": 0.29, "wavenumbers_cm-1": "250 340 393 409 494 579 641 751 795 893 1064 1110 1317 2992 3022", "poses_and_their_eV_above_it_on_the_structures_mesh": [["C to 1 Ir and 1 Si (×2); C to 2 Ir", 0.0], ["C to 2 Ir; C to 1 Ir and 1 Si; C to 1 Si", 0.23], ["C to 1 Si; C to 1 Ir and 1 Si", 0.24], ["C to 1 Ir and 1 Si; C to 1 Si", 0.31], ["C to 1 Si (×2)", 0.4]], "structure_Å": "C1 0.00 0.00 1.02; H2 -0.42 -0.39 1.95; C3 1.38 -0.46 0.74; C4 2.63 -0.43 1.39; H5 2.81 0.12 2.32; Ir(s) -1.11 -0.79 -0.71; Si(s) -0.79 1.56 0.17; Ir(s) 1.41 -1.73 -0.94; Ir(s) 2.96 0.82 -0.53; Si(s) 3.84 -1.40 0.27"}, "run_times": ["a search for a fragment's poses with the learned potential PET-MAD (101 atoms): 479 s on 16 vCPUs (Intel Xeon).", "relaxations with a learned potential, and not DFT (101 atoms): 17 s on one shared H100.", "rev-vdW-DF2 relaxation of a slab, 6 runs (96 to 101 atoms): 55 to 340 s each on 16 vCPUs (AMD EPYC, Intel Xeon).", "rev-vdW-DF2 single point on a slab, with a search for lower electronic states, 3 runs (96 to 101 atoms): 24 to 790 s each on 16 vCPUs (AMD EPYC, Intel Xeon).", "r²SCAN+rVV10 single point on a slab, with a search for lower electronic states, 2 runs (96 to 101 atoms): 126 to 129 s each on 16 vCPUs (AMD EPYC).", "optB88-vdW single point on a slab, with a search for lower electronic states, 2 runs (96 to 101 atoms): 24 to 88 s each on 16 vCPUs (AMD EPYC, Intel Xeon).", "RPBE single point on a slab, with a search for lower electronic states, 2 runs (96 to 101 atoms): 22 to 48 s each on 16 vCPUs (AMD EPYC).", "rev-vdW-DF2 force constants of an adsorbate by finite differences in the DFT code (101 atoms): 605 s on 16 vCPUs (AMD EPYC)."]}